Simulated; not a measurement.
{"formula": "SrFeF5", "space_group": "Immm", "property": "Mössbauer parameters", "of": {"nucleus": "57Fe"}, "method": {"name": "r²SCAN", "program": "dft", "known_error": ""}, "notes": ["The parameters are for atoms at rest. Velocities are for the γ ray of 14.41 keV. They are calculated without the U, on the structure and in the magnetic order that r²SCAN+U gave. The splitting has the sign of eQVzz, for the excited level's tabulated quadrupole moment Q of +160 mb (Stone, IAEA, INDC(NDS)-0833, 2021).", "The isomer shift is against α-iron, at room temperature, from the density at the nucleus by a straight line that is fitted to the measured shifts of 37 sites. It puts iron(III) oxides about 0.1 mm/s too high, and high-spin iron(II) salts as much too low. A negative field opposes the moment. The field isn't given as a value for a crystal with a gap, or with O, S, F, Cl or Br, since in high-spin iron(III) salts the functional gives only about 55% of the measured one, and in high-spin iron(II) salts the orbital and dipolar parts, which are left out, can cancel most of it.", "The gradients are those of the magnetic state, whose order, uneven filling of the orbitals or slight distortion can give a site a gradient or an asymmetry that the structure's symmetry forbids.", "The remaining notes are on the crystal's structure and ground state.", "In our tests on five chlorides and bromides, the gap in r²SCAN with a U was up to 1.5 eV too narrow. We have tested no fluoride, whose gap may be several eV too narrow.", "r²SCAN+U can choose the wrong magnetic order, or give one to a crystal that really has none."], "structure": {"cell": {"a": 3.977, "b": 6.771, "c": 8.512}, "sites": [["Sr", "2a", 0, 0, 0], ["Fe", "2c", 0.5, 0.5, 0], ["F", "2d", 0.5, 0, 0.5], ["F", "4h", 0, 0.2882, 0.5], ["F", "4i", 0, 0, 0.2782]], "relaxed_in": "r²SCAN+U (U = 2.5 eV on Fe)", "starting_structure": "a calculated one from the Open Quantum Materials Database"}, "values": {"sites": {"Fe": {"isomer_shift_mm_per_s": 0.56, "quadrupole_splitting_mm_per_s": -1.07, "Vzz_1e21_V_per_m2": -6.0, "asymmetry": 0.69, "Vzz_axis": "along c (towards a neighbouring F)", "contact_hyperfine_field_T": null, "spin_moment_in_atomic_sphere_μB": 3.98}}}, "ground_state": {"method": "r²SCAN+U", "program": "dft", "energy_above_hull_meV_per_atom": 45, "magnetic_order": "antiferromagnetic"}, "notes_on_the_results": {"notes": ["At Fe the calculation gives a contact hyperfine field of −30.4 T.", "By Löwdin's projections, Fe's d orbitals hold 5.67 electrons, and dxy + dx²−y² − (dxz + dyz)/2 − dz² is −0.06, with z along the axis of Vzz. These counts move charge from anions to cations, so they compare only between sites with like neighbours, and to about 0.03 electron. A positive imbalance makes Vzz more positive, but uneven p orbitals, which aren't counted, often outweigh it.", "The remaining notes are on the crystal's structure and ground state.", "The crystal's relaxation began in space group C2/m with 7 atoms in the primitive cell, and ended within 0.03 Å of the higher symmetry of space group Immm.", "The crystal lies 45 meV per atom above another structure of this formula, a measured one (COD 1525539) in space group P2_1/c."]}, "run_times": {"this_property": ["r²SCAN single point, 2 runs (14 atoms, spin-polarised): 7 s (48 k-points) and 15 s (225 k-points) on 16 vCPUs (Intel Xeon).", "r²SCAN single point with electric field gradients (14 atoms, 225 k-points, spin-polarised): 46 s on 16 vCPUs (Intel Xeon).", "r²SCAN single point (14 atoms, 225 k-points, spin-polarised): 61 s on 16 vCPUs (Intel Xeon).", "Together these used 34 vCPU-minutes."]}}